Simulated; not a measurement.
{"formula": "Zr3Ni2Ge4", "space_group": "C2/m", "property": "plasma frequency and Fermi velocity", "method": {"name": "r²SCAN", "program": "The DFT code and BoltzTraP2 26.3.1", "known_error": "In our tests on 28 metals, its plasma frequencies missed the measured ones by 13% in the median and were mostly too high, most of all in the magnets Fe and FeSn, at 1.7 and 2.6 times the measured."}, "notes": ["BoltzTraP2 interpolated the bands from 3172 irreducible k-points. The sums over the Fermi surface are at 300 K, without spin–orbit coupling. The plasma frequency is Drude's, unscreened. All electrons are taken to have one mean free path λ, which isn't calculated. Correlations that make electrons heavier are left out."], "values": {"plasma_frequency_eV": 2.78, "rms_fermi_velocity_1e5_m_per_s": 3.16, "resistivity_times_mean_free_path_1e-16_ohm_m2": 21.6, "lowest_plasma_frequency_eV": 2.52, "highest_plasma_frequency_eV": 3.15, "resistivity_times_mean_free_path_along_best_axis_1e-16_ohm_m2": 17.1, "resistivity_times_mean_free_path_along_worst_axis_1e-16_ohm_m2": 27.0}, "structure": {"cell": {"a": 10.092, "b": 3.997, "c": 7.741, "beta": 108.6}, "sites": [["Zr", "2a", 0, 0, 0], ["Zr", "4i", 0.3735, 0, 0.3065], ["Ni", "4i", 0.3114, 0, 0.6333], ["Ge", "4i", 0.0844, 0, 0.398], ["Ge", "4i", 0.2917, 0, 0.9228]], "relaxed_in": "r²SCAN", "starting_structure": "a calculated one from the Alexandria database"}, "ground_state": {"method": "r²SCAN", "program": "dft", "energy_above_hull_meV_per_atom": 78, "magnetic_order": "none"}, "notes_on_the_results": {"notes": ["The plasma frequency is 3.15 eV at 8° from the normal to the bc plane, 2.64 along b and 2.52 at 8° from c, with a root mean square of 2.78. On their own k-mesh, these sums have 0.49 states per eV and atom at the Fermi level.", "The resistivity times λ is 17.1 × 10⁻¹⁶ Ω m² at 3° from the normal to the bc plane, 22.9 along b and 27.0 at 3° from c, with a harmonic mean of 21.6."]}, "run_times": {"this_property": ["r²SCAN single point with band energies, 8 runs (9 atoms, 375 k-points): from 10 s (bands at 134 k-points) to 28 s (bands at 1,586 k-points) on 16 vCPUs (AMD EPYC), summing to 2.6 min.", "BoltzTraP2, band interpolation and Boltzmann transport, 3 runs (9 atoms, 5 bands): from 4 s (134 irreducible k-points) to 9 s (1,014 irreducible k-points) on 4 vCPUs (AMD EPYC), summing to 18 s.", "BoltzTraP2, band interpolation and Boltzmann transport (9 atoms, 5 bands, 3,172 irreducible k-points): 37 s on 32 vCPUs (AMD EPYC).", "Together these used 62 vCPU-minutes."]}}